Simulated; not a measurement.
{"formula": "Ag6Mo10O33", "space_group": "P-1", "property": "point defect", "of": {"defect": "Mo vacancy", "site": ["Mo", "2i", 0.182, -0.0007, 0.6842]}, "method": {"name": "HSE06 supercell at one k-point, with the atoms held where r²SCAN left them after a search in PBEsol, and corrected for its size", "program": "VASP 6.6.1, with our DFT code for the band gap and the permittivities, and pydefect 0.10.1 for the correction"}, "notes": ["Charges from +4 to −6 were calculated, in a supercell of 98 atoms whose images lie 9.5 Å apart. There, at one mean-value k-point, away from Γ, VASP relaxed 70 defect structures with PBEsol, and then, with r²SCAN, the best at each charge that the defect held. A relaxation stops, often at its first step in the second functional, once it is predicted to gain under 4 meV more in the first or 8 meV in the second, and that gain is counted. One that runs out of steps may have up to 50 meV left. The size correction (after Kumagai and Oba) uses a static permittivity of 12 to 30 by axis. Of two sites it is on the one that is lowest at a charge of −6, by 3.01 eV in PBEsol. Its other charges were started only there, and on another site its levels may differ. Of the five sites that Mo has, only three were calculated.", "Each charge's spin was chosen at a k-point that splits degenerate levels, and in PBEsol unless another came close there, so a higher one may be the true one. Only the nearest neighbours are listed, so longer bonds may be left out.", "The remaining notes are on the crystal's structure and ground state.", "r²SCAN puts Cu's and Ag's filled d levels too high, so such a compound's gap is typically 0.8 to 1.5 eV too narrow, and can close."], "caution": "Some of these results are doubtful; see the notes after them.", "values": {"host_band_gap_eV": 3.12, "stable_charges": [1, -1, -2, -3, -4, -6], "further_charges_may_be_stable": true, "transition_levels": [{"charges": "+1/-1", "above_valence_band_eV": 0.41, "below_conduction_band_eV": 2.71}, {"charges": "-1/-2", "above_valence_band_eV": 0.93, "below_conduction_band_eV": 2.18}, {"charges": "-2/-3", "above_valence_band_eV": 2.27, "below_conduction_band_eV": 0.84}, {"charges": "-3/-4", "above_valence_band_eV": 2.64, "below_conduction_band_eV": 0.48}, {"charges": "-4/-6", "above_valence_band_eV": 2.8, "below_conduction_band_eV": 0.32}]}, "structure": {"cell": {"a": 7.527, "b": 8.18, "c": 11.269, "alpha": 83.68, "beta": 77.36, "gamma": 74.75}, "sites": [["Ag", "2i", 0.1606, 0.478, 0.2098], ["Ag", "2i", 0.347, 0.0146, 0.2474], ["Ag", "2i", 0.494, 0.4472, 0.7621], ["Mo", "2i", 0.0678, 0.7647, 0.5074], ["Mo", "2i", 0.1505, 0.2041, 0.97], ["Mo", "2i", 0.182, -0.0007, 0.6842], ["Mo", "2i", 0.2904, 0.797, 0.9836], ["Mo", "2i", 0.4348, 0.2281, 0.4922], ["O", "1a", 0, 0, 0], ["O", "2i", 0.0302, 0.0115, 0.3764], ["O", "2i", 0.0373, 0.6201, 0.6264], ["O", "2i", 0.0993, 0.1713, 0.7742], ["O", "2i", 0.1054, 0.6686, 0.0218], ["O", "2i", 0.1787, 0.2122, 0.1181], ["O", "2i", 0.1778, 0.6512, 0.3814], ["O", "2i", 0.1864, 0.1756, 0.5188], ["O", "2i", 0.215, 0.8273, 0.7879], ["O", "2i", 0.2574, 0.3539, 0.8887], ["O", "2i", 0.2937, 0.8242, 0.5303], ["O", "2i", 0.327, 0.8006, 0.1301], ["O", "2i", 0.3484, 0.0065, 0.9208], ["O", "2i", 0.3915, 0.3826, 0.5917], ["O", "2i", 0.4049, 0.3306, 0.3531], ["O", "2i", 0.4432, 0.0148, 0.6216], ["O", "2i", 0.4839, 0.6509, 0.9147]], "relaxed_in": "r²SCAN", "starting_structure": "a calculated one from the Materials Project"}, "ground_state": {"method": "r²SCAN", "program": "our DFT code", "energy_above_hull_meV_per_atom": 15, "magnetic_order": "none"}, "notes_on_the_results": {"notes": ["VASP then ran HSE06 on ten of the defect's structures and on the perfect cell, with the atoms held. Those are the states that were stable in r²SCAN or might become so, and the hybrid hasn't tested any other charge. The valence-band top is the perfect cell's highest level, moved by r²SCAN's step from its k-point to the true top, and the gap of 3.1 eV is HSE06's by our DFT code.", "The study in r²SCAN has these doubts. At a charge of +2, but for the move of the valence-band top to HSE06's, holes are bound hardly more deeply than in the perfect crystal, if at all, and may lie on the host. So that charge isn't counted. Whether a charge more positive than 0 is stable isn't known, since that turns on an energy that this method can't give. The hybrid ran only on its structures, so a level beside a charge of +2 isn't settled here either.", "As the Fermi level rises through the gap, the defect's charge goes from +1 to −1, then −2, then −3, then −4, then −6. (+1/−1) lies 0.41 eV above the valence-band top and 2.71 eV below the conduction-band bottom. It takes more than one electron at once (negative U), and there the charge 0 lies 0.39 eV higher. (−1/−2) lies 0.93 eV above the valence-band top and 2.18 eV below the conduction-band bottom. (−2/−3) lies 2.27 eV above the valence-band top and 0.84 eV below the conduction-band bottom. (−3/−4) lies 2.64 eV above the valence-band top and 0.48 eV below the conduction-band bottom. (−4/−6) lies 2.80 eV above the valence-band top and 0.32 eV below the conduction-band bottom. It takes more than one electron at once (negative U), and there the charge −5 lies 0.60 eV higher.", "Counting from the valence-band top, the study from r²SCAN's energies, in the same gap, has (+2/0) at 0.29 eV; (0/−1) at 0.61 eV; (−1/−2) at 0.83 eV; (−2/−3) at 2.13 eV; (−3/−4) at 2.41 eV; (−4/−6) at 2.62 eV. Not all of that study's levels are settled.", "At a charge of −6, one Ag atom nearby moves 1.2 Å towards the site, and then has 4 O at 2.18 to 2.44 Å. At a charge of −4, its 4 nearest O (at first 1.72 to 1.97 Å away) move by up to 0.5 Å outwards and 0.3 Å inwards, and two O have formed a bond of 1.39 Å. At a charge of −3, with one unpaired electron and 92% of the atoms' spin on two O, one O atom nearby moves 1.0 Å, and then has 1 O at 1.30 Å, while 2 other O atoms move 0.5 Å. At a charge of −2, with two unpaired electrons and 96% of the atoms' spin on two O, one O atom nearby moves 1.6 Å, into the empty site, and then has 1 O at 1.22 Å. At a charge of −1, with one unpaired electron and 90% of the atoms' spin on two O, one O atom nearby moves 1.8 Å, into the empty site, and then has 2 O at 1.30 to 1.45 Å.", "At a charge of −6, HSE06 leaves a force of 1.7 eV/Å, net of any in the perfect cell, on an atom, so that state might gain up to some tenths of an eV by relaxing.", "At a charge of +4 and +2 at least one starting structure didn't settle, or rearranged the whole cell, and is left out. It didn't settle on every site, so a lower one may have been missed. At a charge of −4 or above, the vacancy's holes can bond the anions around it in many ways. So further starting structures brought those anions together, or moved one towards the empty site. The most promising new structures, if any, were also relaxed in r²SCAN, and count where it finds them clearly lower. A still lower one isn't ruled out. At a charge of −6 the correction for the cell's size is 4.1 eV. It takes the charge as a point, and hasn't been tested here at so high a charge, so what rests on that state is less sure than usual.", "In the study in r²SCAN, the last electron at a charge of −6 is bound hardly more deeply, if at all, than one that traps itself in the perfect crystal, which gains 0.36 eV with its self-interaction avoided. So it may belong or pass to the host, and that charge may not be stable. In such a compound of Mo, HSE06's gap may be too wide as well as too narrow, and the levels' depths err with it."], "on_the_method": {"known_error": "This sort of defect wasn't checked systematically, but donors' levels deeper than 0.1 eV were 0.3 eV from measured ones on average, and anion vacancies' 0.5 eV."}}, "run_times": {"this_property": ["Our DFT code, r²SCAN single point (49 atoms, 18 k-points): 11 s on 16 vCPUs (AMD EPYC).", "Our DFT code, HSE06 single point with band energies (49 atoms, 18 k-points, bands at 4 k-points): 8.1 min on 32 vCPUs (AMD EPYC).", "Our DFT code, r²SCAN single point with band energies (49 atoms, 32 k-points, bands at 4 k-points): 18 s on 16 vCPUs (AMD EPYC).", "Our DFT code, r²SCAN DFPT Γ-point phonons, permittivity and Born charges with their ground state (49 atoms, 32 k-points, further k-points of its own for the field's response): 8.8 min on 16 vCPUs (AMD EPYC).", "Our DFT code, r²SCAN DFPT Γ-point phonons with their ground state (49 atoms, 96 k-points): 34 min on 16 vCPUs (AMD EPYC).", "pydefect, finite-size charge corrections, 88 runs: 2 to 7 s each on 4 vCPUs, summing to 4.2 min.", "Its runs, timed or not, include those on the perfect crystal, and the semilocal search for the defect's structures."]}}